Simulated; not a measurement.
{"material": "amorphous B₄₃H₂₄N₂₂C₁₁ at 2.698 g/cm³", "family": "covalent amorphous films", "design": {"base": "B", "second": "H", "second_percent": 24, "third": "C", "third_percent": 11, "fourth": "N", "fourth_percent": 22, "packing": 98}, "nominal_atomic_percent": {"B": 43.0, "C": 11.0, "H": 24.0, "N": 22.0}, "method": "One cell of this glass, which learned potentials quenched from the melt and DFT then relaxed. One cell's values scatter about the glass's. Springs hindered gas molecules from forming while it was hot, and where there is Si they also hinder any O from bonding to C or H. The density is an input. So fast a quench leaves far more dangling bonds than a real film has, and the composition may really crystallise or unmix. VASP then calculated the cells in r²SCAN+rVV10 at one k-point, without spin. A cell counts as relaxed if no force is over 0.15 eV/Å. A learned potential proposes how the ions follow a strain or a field, and directions in which it slides are pinned. That can leave one cell's modulus a fifth too high. The moduli are Voigt's averages, an upper bound. Neighbours are counted within 0.4 Å of the sum of their covalent radii but not across four-membered rings, and their means are over the atoms other than hydrogen. The mean bond length averages each kind of bond's median, and leaves out bonds to hydrogen. The formation energy is from the elements' crystals and molecules, whose runs had their own cutoff and k-meshes, with no correction. The electrons' responses are plain r²SCAN's. The spectrum is of independent electrons on a finer mesh, with the empty bands raised by HSE06's shift. The index is at 633 nm, from ε∞ in a finite field, with that spectrum's dispersion. A defect's absorption can pull a cell's index below √ε∞.", "check_against_measurements": {"summary": "Against measurements on deposited films, at their measured densities, this method's mean error, and its root-mean-square error in a change, were: Young's modulus 15% high and 31% (9 cases, and 4 with no value); index 31% high and 76% (10 cases, and 7 with no value); dielectric constant κ 4% low and 23% (13 cases, and 1 with no value). Over amorphous materials of all sorts, they were 1% high and 2% for 50 bond lengths, and 1% high and 13% for 53 coordination numbers. The index did no better than predicting no change. No formation energy or thermal conductivity was compared.", "properties": {"Young's modulus": {"bar": "missed, with an error in a change of 31%, against a bar of 22% and 143% for predicting no change", "least_change_taken_as_resolved": "37%"}, "dielectric constant κ": {"bar": "missed, with an error in a change of 23%, against a bar of 15% and 40% for predicting no change", "least_change_taken_as_resolved": "27%"}, "mean bond length": {"bar": "missed, with an error in a change of 2.7% among films, against a bar of 2% and 22% for predicting no change", "least_change_taken_as_resolved": "4%"}, "mean coordination number": {"bar": "missed, with an error in a change of 13% (15% among films), against a bar of 10% and 69% for predicting no change", "least_change_taken_as_resolved": "17%"}}, "failed": {"refractive index": "an error in a change of 76%, against a bar of 3.5% and 18% for predicting no change"}}, "atoms_in_the_cell": {"B": 52, "C": 13, "H": 28, "N": 26}, "density_g_per_cm3": 2.698, "youngs_modulus_gpa": 444.277, "mean_coordination": 4.198, "mean_bond_length_angstrom": 1.587, "formation_energy_ev_per_atom": -0.217, "pressure_gpa": 23.449, "static_dielectric_constant": 9.443, "refractive_index": 2.709, "bulk_modulus_gpa": 273.66, "shear_modulus_gpa": 180.685, "electronic_dielectric_constant": 6.237, "hse06_gap_between_levels_at_gamma_ev": 1.819, "failures": [], "structure_from_the_learned_potential": {"cubic_cell_side_angstrom": 8.809, "positions_angstrom": {"B": [[8.72, 4.059, 0.898], [1.634, 6.787, 5.171], [4.871, 8.368, 7.81], [0.348, 8.011, 7.638], [1.37, 8.292, 6.071], [1.136, 1.773, 7.083], [4.786, 2.333, 0.938], [6.747, 4.296, 1.208], [7.299, 4.823, 7.75], [8.103, 1.441, 0.046], [2.786, 4.043, 2.434], [8.137, 5.945, 2.756], [7.815, 6.284, 0.199], [6.895, 7.123, 6.891], [5.721, 1.738, 7.8], [2.573, 5.577, 0.214], [5.215, 7.899, 0.638], [0.915, 1.056, 0.269], [2.02, 4.481, 4.596], [0.759, 4.157, 2.404], [8.23, 3.402, 3.312], [5.669, 0.704, 5.594], [4.229, 4.259, 3.397], [0.47, 3.484, 5.541], [1.297, 6.772, 6.843], [0.811, 7.517, 1.416], [2.515, 1.287, 2.179], [7.517, 7.708, 4.387], [3.4, 0.974, 6.799], [5.338, 6.412, 4.349], [4.365, 3.801, 5.623], [3.115, 3.2, 7.956], [2.513, 6.199, 2.682], [2.458, 7.641, 0.171], [6.049, 5.388, 5.616], [6.808, 3.151, 5.244], [7.649, 0.751, 6.329], [0.924, 4.329, 7.717], [3.641, 6.165, 4.823], [4.057, 1.955, 4.538], [4.904, 6.659, 5.891], [4.975, 0.655, 2.793], [6.841, 1.756, 2.049], [6.821, 8.648, 8.738], [1.722, 3.35, 1.139], [2.402, 2.103, 4.195], [3.039, 8.607, 4.303], [5.264, 6.305, 0.059], [3.974, 5.468, 2.152], [1.062, 5.368, 5.89], [8.194, 5.369, 5.254], [5.597, 7.973, 4.844]], "C": [[5.204, 5.473, 3.094], [6.506, 5.411, 0.18], [7.971, 4.507, 2.263], [6.007, 3.016, 1.539], [6.835, 1.681, 5.339], [4.011, 1.692, 2.118], [3.779, 8.423, 0.081], [0.398, 0.538, 6.527], [6.947, 8.186, 5.753], [3.776, 2.737, 3.203], [2.637, 7.073, 4.037], [4.59, 0.419, 4.308], [2.023, 0.771, 3.557]], "H": [[8.66, 1.394, 3.076], [6.098, 1.147, 2.91], [3.424, 7.944, 6.143], [3.37, 6.684, 7.459], [8.306, 2.907, 0.507], [6.132, 5.311, 2.598], [4.141, 2.527, 5.633], [5.89, 7.646, 2.632], [4.92, 4.25, 7.544], [8.214, 3.019, 7.236], [4.347, 7.568, 2.395], [0.702, 3.168, 3.127], [3.892, 2.927, 0.162], [4.385, 4.51, 0.468], [7.251, 1.355, 4.401], [3.572, 4.995, 7.082], [3.598, 0.628, 0.368], [5.172, 1.433, 0.144], [5.7, 2.863, 7.567], [5.679, 3.293, 2.546], [7.564, 7.593, 1.763], [8.143, 0.247, 1.726], [7.679, 8.489, 3.51], [7.064, 3.689, 7.509], [0.968, 8.174, 2.377], [1.783, 4.777, 6.664], [3.585, 6.387, 6.053], [1.014, 0.428, 3.707]], "N": [[8.048, 3.847, 4.796], [8.227, 6.849, 1.578], [2.575, 1.985, 7.31], [4.059, 5.455, 0.614], [5.162, 8.131, 2.11], [2.806, 8.729, 6.001], [8.081, 6.367, 4.109], [1.628, 3.081, 4.854], [7.416, 0.654, 1.145], [1.75, 4.906, 3.173], [4.891, 0.816, 6.932], [1.977, 6.549, 1.292], [2.45, 6.564, 7.848], [1.655, 1.836, 1.156], [7.954, 2.078, 2.88], [0.402, 3.079, 6.995], [1.106, 8.391, 0.129], [7.71, 7.522, 8.102], [5.311, 7.013, 7.312], [5.765, 4.034, 5.426], [2.113, 4.101, 8.62], [8.697, 5.01, 8.499], [4.018, 4.083, 7.089], [7.09, 1.11, 7.822], [3.513, 4.657, 4.723], [7.231, 5.688, 6.43]]}}, "structure_relaxed_by_dft": {"cubic_cell_side_angstrom": 8.809, "positions_angstrom": {"B": [[8.731, 4.058, 0.865], [1.775, 6.772, 5.22], [4.897, 8.356, 7.825], [0.33, 7.982, 7.636], [1.431, 8.337, 6.103], [1.171, 1.79, 7.066], [4.776, 2.329, 0.965], [6.736, 4.306, 1.203], [7.286, 4.806, 7.736], [8.109, 1.451, 0.041], [2.77, 4.027, 2.429], [8.11, 5.943, 2.745], [7.786, 6.287, 0.197], [6.885, 7.109, 6.883], [5.744, 1.744, 7.794], [2.556, 5.591, 0.227], [5.18, 7.879, 0.65], [0.895, 1.032, 0.311], [1.99, 4.525, 4.633], [0.763, 4.188, 2.397], [8.227, 3.401, 3.288], [5.714, 0.667, 5.632], [4.198, 4.253, 3.401], [0.441, 3.377, 5.502], [1.312, 6.787, 6.845], [0.784, 7.508, 1.422], [2.514, 1.241, 2.151], [7.487, 7.71, 4.365], [3.441, 0.94, 6.914], [5.276, 6.415, 4.317], [4.336, 3.843, 5.655], [3.106, 3.216, 7.969], [2.548, 6.247, 2.686], [2.446, 7.649, 0.163], [6.059, 5.375, 5.596], [6.804, 3.153, 5.255], [7.668, 0.751, 6.318], [0.937, 4.341, 7.677], [3.613, 6.164, 4.887], [4.268, 1.938, 4.459], [4.956, 6.723, 5.846], [4.993, 0.643, 2.786], [6.857, 1.76, 2.038], [6.809, 8.65, 8.711], [1.729, 3.349, 1.142], [2.314, 2.199, 4.009], [3.06, 8.69, 4.349], [5.243, 6.3, 0.059], [3.974, 5.497, 2.157], [1.043, 5.392, 5.869], [8.222, 5.34, 5.254], [5.643, 7.96, 4.817]], "C": [[5.215, 5.408, 3.119], [6.49, 5.397, 0.17], [7.991, 4.504, 2.233], [6.005, 3.016, 1.555], [6.828, 1.69, 5.329], [3.995, 1.66, 2.125], [3.745, 8.451, 0.063], [0.422, 0.552, 6.52], [6.978, 8.182, 5.758], [3.691, 2.69, 3.242], [2.635, 7.146, 4.023], [4.624, 0.441, 4.321], [2.014, 0.793, 3.556]], "H": [[8.639, 1.362, 3.1], [6.138, 1.099, 2.931], [3.454, 7.971, 6.177], [3.391, 6.662, 7.489], [8.3, 2.887, 0.479], [6.174, 5.22, 2.693], [4.095, 2.507, 5.586], [5.933, 7.664, 2.64], [4.901, 4.292, 7.57], [8.237, 2.991, 7.239], [4.38, 7.532, 2.415], [0.72, 3.151, 3.08], [3.91, 2.922, 0.156], [4.335, 4.492, 0.458], [7.258, 1.38, 4.388], [3.545, 5.025, 7.094], [3.592, 0.65, 0.4], [5.173, 1.446, 0.148], [5.66, 2.872, 7.587], [5.71, 3.291, 2.575], [7.524, 7.568, 1.759], [8.097, 0.219, 1.746], [7.746, 8.514, 3.518], [7.088, 3.665, 7.456], [0.898, 8.196, 2.371], [1.76, 4.762, 6.632], [3.482, 6.396, 6.064], [1.01, 0.442, 3.753]], "N": [[8.043, 3.818, 4.771], [8.199, 6.84, 1.567], [2.596, 1.989, 7.337], [4.039, 5.444, 0.617], [5.178, 8.119, 2.123], [2.85, 8.766, 6.027], [8.027, 6.339, 4.1], [1.643, 3.064, 4.848], [7.413, 0.647, 1.129], [1.751, 4.925, 3.188], [4.928, 0.811, 6.948], [1.962, 6.561, 1.31], [2.455, 6.569, 7.854], [1.651, 1.83, 1.154], [7.964, 2.072, 2.867], [0.418, 3.079, 6.971], [1.072, 8.373, 0.132], [7.705, 7.521, 8.091], [5.296, 6.992, 7.289], [5.743, 4.018, 5.438], [2.098, 4.109, 8.621], [8.691, 4.993, 8.474], [4.004, 4.119, 7.105], [7.105, 1.132, 7.809], [3.496, 4.651, 4.732], [7.224, 5.664, 6.429]]}}, "run_times": ["melt and quenches on learned NEPs in LAMMPS, and an anneal on PET-MAD-S 1.6, 6 runs (119 to 122 atoms): 7,815 to 8,242 s each on 4 vCPUs (AMD EPYC).", "r²SCAN+rVV10 relaxation in VASP, 6 runs (119 to 122 atoms): 358 to 730 s each on 16 vCPUs (AMD EPYC, Intel Xeon).", "r²SCAN response to a field in VASP, 4 runs (119 to 122 atoms): 310 to 690 s each on 16 vCPUs (AMD EPYC, Intel Xeon).", "r²SCAN+rVV10 force constants in VASP, 4 runs (119 to 122 atoms): 555 to 784 s each on 16 vCPUs (AMD EPYC).", "r²SCAN+rVV10 elastic constants in VASP, 6 runs (119 to 122 atoms): 847 to 1,227 s each on 16 vCPUs (AMD EPYC, Intel Xeon).", "HSE06 levels in VASP, 4 runs (119 to 122 atoms): 58 to 118 s each on 16 vCPUs (AMD EPYC, Intel Xeon).", "r²SCAN optical spectrum in VASP, 4 runs (119 to 122 atoms): 278 to 333 s each on 16 vCPUs (AMD EPYC, Intel Xeon)."]}